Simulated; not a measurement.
{"formula": "Li4Ce3ZrSe8", "space_group": "R-3m", "property": "band gap", "method": {"name": "HSE06, without phonons or spin–orbit coupling", "program": "dft", "known_error": "We have no test on such magnets, and in our tests on 44 magnetic insulators of 3d metals HSE06 missed the measured gap by 0.7 eV on average."}, "notes": ["Whether the gap is direct is left open, since the calculated cell is nearly 4 copies of a smaller one, whose bands it folds together.", "The remaining notes are on the crystal's structure and ground state.", "r²SCAN leaves the 4f electron of trivalent Ce at the Fermi level, which can make an insulator a metal. A partly filled 4f shell has several states in r²SCAN, and a calculation can end in one that is up to 0.1 eV per atom above the lowest.", "r²SCAN can give a metal moments that are too large, or that the real one lacks, and can choose the wrong order."], "caution": "The crystal's structure or ground state is in some doubt; see the notes after the results.", "values": {"band_gap_eV": 0.18, "gap_type": null, "least_direct_gap_eV": null}, "structure": {"cell": {"a": 8.288, "c": 19.535}, "sites": [["Li", "3a", 0, 0, 0], ["Li", "9e", 0.5, 0, 0], ["Ce", "9d", 0.5, 0, 0.5], ["Zr", "3b", 0, 0, 0.5], ["Se", "6c", 0, 0, 0.255], ["Se", "18h", 0.1567, 0.8433, 0.5843]], "relaxed_in": "r²SCAN", "starting_structure": "a calculated one from the Alexandria database"}, "ground_state": {"method": "r²SCAN", "program": "dft", "energy_above_hull_meV_per_atom": 45, "band_gap_eV": 0.0, "magnetic_order": "ferromagnetic", "kind_of_order_is_decided_in_this_method": false}, "notes_on_the_results": {"notes": ["The remaining notes are on the crystal's structure and ground state.", "The magnetic order is undecided, since the lowest states are too close to rank with confidence.", "The Zr ions lie on a symmetry axis and, by a rough count from the net moment, may have their d level partly filled, and no run started from a Jahn–Teller distortion that alternates from ion to ion. So r²SCAN could have missed a gap that needs such a distortion, or an order of the orbitals or charges."]}, "run_times": {"this_property": ["HSE06 single point with band energies, 5 runs (16 atoms, 50 k-points, spin-polarised): from 13 min (bands at 5 k-points) to 47 min (bands at 10 k-points) on 16 vCPUs (Intel Xeon), summing to 2.4 h.", "HSE06 single point with band energies (16 atoms, 50 k-points, bands at 5 k-points, spin-polarised): 10 min on 32 vCPUs (Intel Xeon).", "PBEsol+U single point, 2 runs (16 atoms, 9 k-points, spin-polarised): 25 s to 5.0 min each on 4 vCPUs (Intel Xeon).", "PBEsol+U search for the lowest filling of the orbitals (16 atoms, 9 k-points, spin-polarised, light settings): 52 s on 4 vCPUs (Intel Xeon).", "Together these used 45 vCPU-hours."]}}